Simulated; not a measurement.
{"formula": "Y2Sc2Sn2N", "space_group": "I4/mmm", "property": "relaxed structure and formation energy", "method": {"name": "r²SCAN", "program": "dft", "known_error": "On alloys and other crystals with few anions or none in our tests, it missed measured formation enthalpies by 0.05 eV per atom and volumes by 1.5% on average. Its competing phases and elements may have used one too. Put on one zero, their energies agreed within 0.13 meV per atom in nine of ten, but about one magnetic run in fifty ended in another state."}, "notes": ["A learned potential took the relaxation's first steps, and DFT finished it. No distortion of lower symmetry was looked for, except any that an order of spins or orbitals brings, so the crystal may be unstable against one.", "The values with spin–orbit coupling rest on a further run, with no atom moved and the spins started along c. All the others leave it out.", "The hull is built from a list of measured and predicted phases of these elements, in the same method. Most of those were relaxed by a learned potential and then loosely by DFT, which in a few left the potential's cell as it was.", "In our tests the cohesive energies of 22 transition metals missed by 0.4 eV per atom on average, and a compound carries its elements' errors in proportion.", "The states at the Fermi level are averaged over about 0.1 eV.", "Our list of phases has no other structure of this formula, so none was compared."], "caution": "Some of these results are doubtful; see the notes after them.", "values": {"formation_energy_eV_per_atom": -1.256, "energy_above_hull_meV_per_atom": 0, "cohesive_energy_eV_per_atom": 5.2, "band_gap_eV": 0.0, "states_at_fermi_level_per_eV_per_atom": 0.55, "unenhanced_sommerfeld_coefficient_mJ_per_K2_per_mol_of_atoms": 1.29, "density_g_per_cm3": 5.53, "volume_Å3_per_atom": 22.28, "magnetic_order": "ferromagnetic", "kind_of_order_is_decided_in_this_method": true, "net_moment_μB_per_formula_unit": 0.97, "formation_energy_with_spin_orbit_eV_per_atom": -1.258, "band_gap_with_spin_orbit_eV": 0.0, "states_at_fermi_level_with_spin_orbit_per_eV_per_atom": 0.57, "dimensions_of_bonding": 3, "is_polar": false, "nearest_neighbours_Å": {"Sc–N": 2.22, "Y–N": 2.55, "Sc–Sn": 3.1}, "neighbours": {"Y": "1 N at 2.55 Å, 5 Sn (4 at 3.16 and 1 at 3.22 Å) and 4 Sc at 3.38 Å", "Sc": "2 N at 2.22 Å (180° apart), 4 Sn at 3.10 Å, 4 Sc at 3.13 Å and 4 Y at 3.38 Å", "Sn": "4 Sc at 3.10 Å and 5 Y (4 at 3.16 and 1 at 3.22 Å)", "N": "4 Sc at 2.22 Å and 2 Y at 2.55 Å [NSc₄Y₂ octahedron]"}, "lowest_mixture_of_other_formulas": [{"formula": "Y3Sc2Sn3", "space_group": "P6_3/mcm", "share_of_atoms": 0.416, "formation_energy_eV_per_atom": -0.837, "structure_is_by_analogy": true}, {"formula": "ScN", "space_group": "Fm-3m", "share_of_atoms": 0.286, "formation_energy_eV_per_atom": -2.18, "structure_is_from": "the Materials Project"}, {"formula": "Y4Sn3", "space_group": "I-43d", "share_of_atoms": 0.182, "formation_energy_eV_per_atom": -0.887, "structure_is_by_analogy": true}, {"formula": "Y2Sc3Sn4", "space_group": "P2_1/c", "share_of_atoms": 0.117, "formation_energy_eV_per_atom": -0.85, "structure_is_from": "Alexandria"}], "energy_above_that_mixture_meV_per_atom": -25}, "structure": {"cell": {"a": 4.433, "c": 15.873}, "sites": [["Y", "4e", 0, 0, 0.1608], ["Sc", "4c", 0, 0.5, 0], ["Sn", "4e", 0, 0, 0.3635], ["N", "2a", 0, 0, 0]], "relaxed_in": "r²SCAN", "before_relaxation": {"source": "a calculated one from the Alexandria database", "space_group": "I4/mmm", "cell": {"a": 4.45, "c": 15.87}, "sites": [["Y", "4e", 0, 0, 0.161], ["Sc", "4c", 0, 0.5, 0], ["Sn", "4e", 0, 0, 0.3633], ["N", "2a", 0, 0, 0]]}}, "notes_on_the_results": {"notes": ["The formation energy is relative to hcp Y (ferromagnetic in r²SCAN, unlike the real metal; the moments lower that metal by about 40 meV per Y atom), hcp Sc (ferromagnetic in r²SCAN, unlike the real metal; the moments lower that metal by about 40 meV per Sc atom), grey Sn and N₂ molecules.", "The relaxed crystal is itself among the listed phases, one from Alexandria.", "DFT often gives a metal weak moments that the real one lacks, so this one's may not be real."]}, "run_times": {"relaxation_and_ground_state": ["The learned potential PET-MAD, first guess at the structure, which DFT may not use (7 atoms): 15 s on 4 vCPUs (AMD EPYC).", "r²SCAN single point, 9 runs (7 atoms): from 8 s (400 k-points, light settings) to 44 s (400 k-points, spin-polarised, light settings) on 4 vCPUs (AMD EPYC), summing to 2.6 min.", "r²SCAN single point, 3 runs (14 atoms, spin-polarised, light settings): from 13 s (196 k-points) to 38 s (288 k-points) on 16 vCPUs (AMD EPYC), summing to 83 s.", "r²SCAN relaxation (7 atoms, 243 k-points, spin-polarised, 5 steps): 13 s on 16 vCPUs (AMD EPYC).", "r²SCAN relaxation (7 atoms, 243 k-points, 4 steps): 11 s on 4 vCPUs (AMD EPYC).", "r²SCAN single point (14 atoms, 196 k-points, spin-polarised, light settings): 17 s on 16 vCPUs (AMD EPYC).", "r²SCAN single point with band energies (7 atoms, 576 k-points, bands at 172 k-points, spin-polarised): 14 s on 16 vCPUs (AMD EPYC).", "r²SCAN single point with density of states (7 atoms, 147 k-points, 1,176-point k-mesh for the density of states, spin-polarised): 8 s on 16 vCPUs (AMD EPYC).", "r²SCAN+SOC single point with density of states (7 atoms, 147 k-points, 1,176-point k-mesh for the density of states): 51 s on 16 vCPUs (AMD EPYC).", "Together these used 62 vCPU-minutes."]}}